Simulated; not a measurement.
{"formula": "AlTa7N8", "space_group": "Fm-3m", "property": "electron–phonon coupling and superconductivity", "method": {"name": "An attempt at harmonic phonons and their coupling to the electrons by linear response in r²SCAN, without spin–orbit coupling", "program": "dft", "known_error": "In our tests, several metals that have been made had an imaginary phonon in PBEsol, and of the 48 that didn't, three had one in r²SCAN."}, "values": {"electron_phonon_coupling_lambda": null, "superconducting_temperature_K": null}, "structure": {"cell": {"a": 8.722}, "sites": [["Al", "4a", 0, 0, 0], ["Ta", "4b", 0.5, 0.5, 0.5], ["Ta", "24d", 0, 0.25, 0.25], ["N", "8c", 0.25, 0.25, 0.25], ["N", "24e", 0.2285, 0, 0]], "relaxed_in": "r²SCAN", "starting_structure": "an ordered model of a disordered alloy, made by putting other elements into a structure from the Materials Project or the Crystallography Open Database and relaxing it with the learned potential PET-OMat"}, "ground_state": {"method": "r²SCAN", "program": "dft", "energy_above_hull_meV_per_atom": 373, "magnetic_order": "none"}, "notes_on_the_results": {"notes": ["No value is given. In r²SCAN it has an imaginary harmonic phonon, of 20.1i meV at Γ. The crystal may distort, or be held by its atoms' own motion, or the functional may be wrong. Over the three modes of that frequency, N has 60% of the atoms' mean square displacement and Ta 40%. Of the mean square motion between N and its nearest neighbours (Ta and Al), 3% is along the bonds and the rest across them. The run stops at the first phonon past about 2.5i meV, so any that it hadn't reached may be more strongly imaginary. Spin–orbit coupling is left out, which may matter with Ta."]}, "run_times": {"this_property": ["r²SCAN single point, 2 runs (16 atoms): 7 s (4×4×4 k-mesh) and 10 s (8×8×8 k-mesh) on 4 vCPUs (AMD EPYC).", "r²SCAN relaxation (16 atoms, 6×6×6 k-mesh, 4 steps): 11 s on 4 vCPUs (AMD EPYC).", "r²SCAN relaxation (16 atoms, 8×8×8 k-mesh, 4 steps): 8 s on 16 vCPUs (AMD EPYC).", "r²SCAN DFPT electron–phonon coupling with its ground state, Boltzmann resistivity and Eliashberg equations, stopped early after an imaginary phonon (16 atoms, 6×6×6 k-mesh, 2×2×2 q-mesh): 5.7 min on 60 vCPUs (Intel Xeon).", "Together these used 5.8 vCPU-hours."]}}